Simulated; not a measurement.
{"formula": "BiSBr", "space_group": "Pnma", "property": "relaxed structure and ground state", "method": {"name": "PBE0", "program": "dft", "in_general": "The crystal is relaxed with density functional theory in a plane-wave PAW code, using PBE0, a hybrid functional with a quarter of exact exchange, with spin. DFT starts from a learned potential's guess (PET-MAD or PET-OMat) where that lies near the starting structure, and from the starting structure too where the guess goes far. A few collinear magnetic orders are tried wherever a moment survives, and the relaxation keeps the starting symmetry unless such an order lowers it. All this is at 0 K, for perfectly ordered crystals, without zero-point energy, spin–orbit coupling, a Hubbard U or long-range dispersion forces. Here r²SCAN relaxes each crystal first and searches its magnetic orders. PBE0 then relaxes it again on a coarser k-mesh, and its energy is corrected to the usual mesh by the change that r²SCAN shows between the two. In HSE06, where we tested it, that leaves an error of about 2 meV per atom in an insulator, and up to 20 in a metal. Where both functionals give a crystal no moments and a gap of over 0.15 eV, and r²SCAN shows that the coarser mesh displaces its structure, that is corrected in the same way.", "caveats": ["Here k is in the reciprocal axes of the conventional cell. PBE0 is meant for wide gaps. In our tests, those that it put under 5 eV were 0.5 eV too wide on average, though ZnO's and AgCl's were a little too narrow.", "Spin–orbit coupling, which is left out, may narrow this gap. In our tests on 266 insulators with bismuth, pooled over methods from PBE and r²SCAN to hybrids and G₀W₀, it took 0.45 eV off the gap in the median, and up to 1.7."]}, "values": {"volume_Å3_per_atom": 30.26, "density_g_per_cm3": 5.87, "formation_energy_eV_per_atom": -0.586, "band_gap_eV": 3.39, "least_direct_gap_eV": 3.42, "magnetic_order": "none"}, "structure": {"cell": {"a": 8.244, "b": 4.053, "c": 10.866}, "sites": [["Bi", "4c", 0.1165, 0.25, 0.1271], ["S", "4c", 0.328, 0.25, 0.4649], ["Br", "4c", 0.0335, 0.25, 0.7015]], "relaxed_in": "PBE0", "starting_structure": "a calculated one from the Materials Project", "before_relaxation": {"space_group": "Pnma", "cell": {"a": 8.39, "b": 4.085, "c": 10.011}, "sites": [["Bi", "4c", 0.128, 0.25, 0.1326], ["S", "4c", 0.3347, 0.25, 0.4524], ["Br", "4c", 0.0126, 0.25, 0.6789]]}}, "notes_on_the_results": {"notes": ["Relaxed BiSBr: space group Pnma, 12 atoms in the primitive cell, 30.26 Å³ per atom, 5.87 g/cm³", "Neighbours: Bi has 3 S (1 at 2.58 and 2 at 2.72 Å) and 4 Br (2 at 3.02 and 2 at 3.62 Å). S has 3 Bi (1 at 2.58 and 2 at 2.72 Å). Br has 4 Bi (2 at 3.02 and 2 at 3.62 Å, the nearest two 84° apart). The shortest Bi–Bi distance is 3.93 Å.", "The strongest bonds, judged by their lengths, form chains, and the shortest contact between those is S–Br at 3.54 Å.", "Formation energy: −0.586 eV per atom, from rhombohedral Bi (space group R-3m), orthorhombic S₈ (space group Fddd) and solid Br₂ (space group Cmce).", "Magnetism: no moments.", "r²SCAN had relaxed the crystal to 28.83 Å³ per atom.", "Band gap (PBE0): 3.39 eV, indirect, from a point near k = (0.22, 0, 0) to Γ. At their nearest, the two edges' k-points lie 0.17 Å⁻¹ apart. The least direct gap is 3.42 eV, at Γ. Spin–orbit coupling, which is left out, may narrow this gap. In our tests on 266 insulators with bismuth, pooled over methods from PBE and r²SCAN to hybrids and G₀W₀, it took 0.45 eV off the gap in the median, and up to 1.7. On this structure r²SCAN's gap is 2.28 eV, and its least direct gap is 2.30 eV. Here k is in the reciprocal axes of the conventional cell. PBE0 is meant for wide gaps. In our tests, those that it put under 5 eV were 0.5 eV too wide on average, though ZnO's and AgCl's were a little too narrow."]}, "run_times": {"this_calculation": ["r²SCAN single point, 3 runs (12 atoms): from 8 s (20 k-points) to 38 s (36 k-points, spin-polarised) on 4 vCPUs (Intel Xeon), summing to 60 s.", "r²SCAN relaxation (12 atoms, 36 k-points, 8 steps): 72 s on 4 vCPUs (Intel Xeon).", "r²SCAN relaxation (12 atoms, 120 k-points, 2 steps): 8 s on 16 vCPUs (AMD EPYC).", "PBE0 relaxation, 2 runs (12 atoms, 20 k-points): 67 s (2 steps) and 7.4 min (12 steps) on 16 vCPUs (AMD EPYC).", "r²SCAN single point with band energies (12 atoms, 36 k-points, bands at 67 k-points): 6 s on 16 vCPUs (AMD EPYC).", "r²SCAN single point with band energies, 2 runs (12 atoms, 36 k-points): 12 s (bands at 10 k-points) and 21 s (bands at 33 k-points) on 4 vCPUs (Intel Xeon).", "PBE0 single point with band energies (12 atoms, 32 k-points, bands at 5 k-points): 94 s on 16 vCPUs (AMD EPYC).", "Together these used 2.9 vCPU-hours."]}}